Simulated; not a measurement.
{"formula": "Sb2Se3", "space_group": "Pnma", "property": "the optical frequencies, with the atoms that move in each", "method": {"name": "lattice dynamics at Γ, starting from the crystal as relaxed in LAK", "program": "VASP 6.6.1", "run_in": "LAK", "as_run": ["VASP calculated the vibrations at Γ from displacements in LAK, for the relaxed crystal."], "in_general": "The harmonic frequencies at the zone centre of the primitive cell are calculated in the ground state's own method and magnetic order, for a metal or an insulator. They leave out the longitudinal shift, anharmonicity and the rest of the zone, so they can't show that a crystal is stable. Against 15 or more crystals' measurements, r²SCAN's and HSE06's highest frequency was typically 2 or 3% off, more if soft. Our DFT code gives the force constants, or VASP the forces on displaced atoms, from which our own scripts take them. The scripts impose the crystal's symmetry and the acoustic sum rule, and find the modes."}, "notes": ["VASP calculated the vibrations at Γ from displacements in LAK, for the relaxed crystal."], "caution": "Some of these results are doubtful; see the notes after them.", "structure": {"cell": {"a": 12.572, "b": 4.059, "c": 12.531}, "sites": [["Sb", "4c", 0.0449, 0.25, 0.1742], ["Sb", "4c", 0.3637, 0.25, 0.9628], ["Se", "4c", 0.0555, 0.25, 0.6173], ["Se", "4c", 0.2031, 0.25, 0.3134], ["Se", "4c", 0.3707, 0.25, 0.5622]], "relaxed_in": "LAK", "starting_structure": "a measured one from the Crystallography Open Database"}, "values": {"lowest_optical_vibration_at_Γ_in_cm⁻¹": 10, "highest_vibration_at_Γ_without_the_longitudinal_shift_in_cm⁻¹": 233}, "notes_on_the_results": {"notes": ["Optical vibrations at Γ in cm⁻¹, each with the element that has the largest share of its kinetic energy: 10 (77% Sb), 18 (84% Sb), 18 (95% Sb), 19 (96% Sb), 20 (57% Se), 25 (62% Sb), 29 (50% Sb), 37 (63% Sb), 40 (61% Sb), 41 (55% Se), 43 (65% Sb), 44 (65% Sb), 49 (60% Sb), 50 (53% Sb), 57 (54% Sb), 63 (58% Sb), 68 (75% Se), 69 (70% Se), 70 (51% Sb), 77 (65% Se), 78 (73% Se), 78 (61% Sb), 81 (87% Se), 81 (52% Se), 83 (74% Se), 96 (99% Se), 98 (98% Se), 98 (52% Sb), 98 (50% Sb), 111 (92% Se), 112 (91% Se), 116 (100% Se), 116 (100% Se), 120 (95% Se), 120 (95% Se), 134 (96% Se), 134 (96% Se), 155 (65% Se), 155 (64% Se), 158 (68% Se), 158 (67% Se), 159 (66% Se), 160 (64% Se), 160 (58% Se), 160 (57% Se), 192 (57% Se), 192 (56% Se), 203 (65% Se), 205 (69% Se), 207 (66% Se), 210 (63% Se), 214 (60% Se), 214 (63% Se), 215 (57% Se), 215 (58% Se), 230 (57% Se), 233 (58% Se). In a polar crystal these are the transverse frequencies.", "The lowest frequency is too near zero to tell whether the crystal would distort, since for such a vibration a real one under 20 cm⁻¹ can't be told from an imaginary one.", "Each element's frequency in cm⁻¹, if one of its atoms moved in every primitive cell, all in step, with the other atoms held, as a root mean square over sites and directions: Sb 117 and Se 133. The root mean square of all the frequencies at Γ, with the three acoustic ones as zero, is 127 cm⁻¹."], "on_the_method": {"caveats": ["The lowest frequency is too near zero to tell whether the crystal would distort, since for such a vibration a real one under 20 cm⁻¹ can't be told from an imaginary one."]}}, "run_times": {"this_calculation": ["VASP, LAK forces in one displaced cell for Γ phonons, 40 runs (20 atoms): from 7.0 min (40 k-points) to 84 min (144 k-points) on 16 vCPUs, summing to 14 h."]}}